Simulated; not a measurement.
{"property": "adsorption energy", "adsorbate": "BuOH", "adsorbate_name": "butanol", "adsorbate_formula": "C4H10O", "surface": "bare Cu(111)", "series": ["Adsorption of water and the alcohols, ROH, on bare Cu(111), changing the group R", "Adsorption of butyl compounds, BuX, on bare Cu(111), changing the head group X", "Adsorption of BuOH on the close-packed faces of bare metals, changing the metal", "Adsorption of BuOH on the metals, nitrides and oxides that meet in selective deposition, changing the surface"], "definition": "The energy of the slab with one adsorbate, less those of the relaxed clean slab and the free adsorbate, so that a negative one means binding. It has no zero-point, thermal or spin–orbit term.", "method": "Plane-wave PAW DFT, with a dipole correction and Gaussian smearing of 0.2 eV, extrapolated to none. r²SCAN+rVV10 relaxed the slabs at a cutoff of 570 eV with a shifted 2×2 mesh, and their energies are single points with a shifted 4×4 mesh. rev-vdW-DF2 and vdW-DF2 each relaxed the lowest structure and its references again, with no search of its own (so a looser form may be lower in it) and with the slab scaled to its own lattice, at 510 eV (570 for vdW-DF2). The free adsorbate is in a box, at Γ with 0.01 eV of smearing, relaxed from a conformer that the learned potential OrbMol chose. The DFT code's cutoffs are the middle of a smooth edge, and its single points have its search for lower electronic states. The slab's runs have no spin.", "slab": "The slab was cut from the bulk crystal, with 4 atomic layers. The lowest 2 are held at the bulk's places. Its cell has 64 Cu, and one adsorbate on one side, which is 1.14 per nm².", "search": "The learned potential PET-MAD with D3 and another learned potential proposed poses from 240 starts and 48 further moves. DFT took a few steps in 10 trials, and went on to relax 4. The search was for the whole molecule, and didn't look for its reactions, whose products may lie much lower. Starts were put in contact, so a barrier may lie between the gas and a structure here.", "known_errors": "Against 16 measured energies of NH₃ and small organic molecules on Cu, Ag, Au and Pt, r²SCAN+rVV10 failed our check. It missed them by 0.22 eV on average (31% of their mean), always binding too strongly, and changes between like cases by 0.22 eV (42%). The other methods' errors in the energies were 11% in rev-vdW-DF2, 34% in vdW-DF2 and 55% in RPBE (4 cases). Against the RPA on its own structures, on Cu, Ru, Mo and TiN, r²SCAN+rVV10 bound molecules more strongly by 0.42 eV on average (44%, in 38 cases), and atoms and radicals by 0.45 eV (12%, in 17). rev-vdW-DF2 did so by 21% and 13%. In 70 random cases, two searches that were at least as thorough as this one differed by over 0.05 eV in five (by up to 1.2 eV, or about 50%), and in a sixth only one of them found a minimum with the molecule whole. So a lower structure is missed in a few per cent or more. In 25 cases, 1.3 to 2 times the area moved the energy by 0.02 eV on average (1%), and 0.19 at most. On ten metallic faces two more held layers moved CO's and O's energies by 0.06 eV on average (2%), and by 0.13 at most.", "adsorption_energy_eV": {"r²SCAN+rVV10": -0.86, "rev-vdW-DF2": -0.65, "vdW-DF2": -0.53}, "agreement": "The 3 functionals agree on the sign. They span 0.33 eV, or 38% of r²SCAN+rVV10's value.", "log10_of_the_desorption_rate_per_s": {"about": "Only an estimate, which takes the binding energy for the barrier. Its prefactor of 1e16 per second is assumed, and could be off by two or three powers of ten. Each 0.1 eV of error in the energy is about another, and r²SCAN+rVV10 mostly binds too strongly, so the true rate is probably higher, and may lie outside the range. A reaction may come first.", "150 °C": {"r²SCAN+rVV10": 6, "range_over_the_functionals": [6, 10]}, "300 °C": {"r²SCAN+rVV10": 8, "range_over_the_functionals": [8, 11]}}, "in_r²SCAN+rVV10": {"geometry": {"about": "A bond here is a distance within 0.4 Å of the sum of two covalent radii, or 0.3 Å with H.", "binding": "Its O is bonded to 1 Cu of the surface.", "bonds_to_the_surface": {"adsorbate O (which had bonds to 1 C and 1 H) to surface Cu": {"ang": [2.17], "bond_index_ICOBI": [0.12]}}, "height_of_its_lowest_O_over_the_outermost_Cu_ang": 2.26, "its_most_changed_bonds_free_and_adsorbed_ang": {"C–O": [[1.427, 1.448]], "C–H": [[1.095, 1.106], [1.092, 1.099], [1.092, 1.098], [1.099, 1.095]]}, "angles_free_and_adsorbed_deg": {"at its bonded O": [[108.3], [109.0]]}, "largest_move_in_the_slab_but_for_H_ang": {"Cu": 0.1}, "shortest_distance_to_its_periodic_images_ang": 4.64}, "parts_of_the_energy_eV": {"straining_the_slab": 0.04, "straining_the_adsorbate": 0.03, "between_its_periodic_images_without_the_slab": 0.0, "joining_the_two_in_those_shapes": -0.93}, "rVV10's_term_within_the_whole_eV": -0.43, "bader_charges_e": {"net_on_the_adsorbate's_atoms": -0.03, "at_its_closest_bonds_before_and_after": {"adsorbate O (which had bonds to 1 C and 1 H)": [-1.12, -1.13], "surface Cu": [-0.03, 0.15]}}, "dipole_of_the_free_adsorbate_debye": 1.44, "work_function_clean_and_covered_eV": [4.93, 3.88], "d_band_centre_of_the_clean_site_from_the_fermi_level_eV": {"Cu": -2.6}, "other_relaxed_structures": [{"binding": "Its O is bonded to 1 Cu of the surface.", "closest_bonds": ["adsorbate O (which had bonds to 1 C and 1 H) to surface Cu, 2.21 Å"], "energy_from_the_same_zero_eV": -0.83}], "structure": {"about": "In Å, from the slab's nearest atom, with z along the outward normal.", "cell_ang": [[10.07, 0.0, 0.0], [-5.035, 8.721, 0.0], [0.0, 0.0, 27.0]], "adsorbate": ["C -0.48 -3.94 3.38", "C -0.53 -2.42 3.31", "C 0.84 -1.81 3.08", "C 0.87 -0.30 3.10", "O -0.11 0.20 2.16", "H 0.12 -4.27 4.23", "H -1.48 -4.37 3.47", "H -0.03 -4.35 2.47", "H -0.97 -2.01 4.22", "H -1.20 -2.11 2.49", "H 1.55 -2.17 3.84", "H 1.24 -2.17 2.11", "H 0.60 0.08 4.09", "H 1.86 0.08 2.83", "H -0.15 1.17 2.23"], "nearest_atoms_of_the_slab": ["Cu 0.00 0.00 0.00", "Cu 1.27 -2.19 -0.12", "Cu -0.01 -4.36 -0.11", "Cu -1.28 -2.19 -0.12", "Cu -1.27 2.21 -0.13", "Cu 1.26 2.21 -0.12", "Cu 2.53 0.01 -0.12", "Cu -2.54 0.01 -0.11", "Cu 2.51 -4.36 -0.10", "Cu 3.78 -2.18 -0.11", "Cu -2.53 -4.36 -0.10", "Cu -1.27 -6.54 -0.10", "Cu 1.25 -6.53 -0.11", "Cu -3.79 -2.18 -0.10"]}}, "as_the_other_functionals_relaxed_it": {"rev-vdW-DF2": {"lattice_longer_by_percent": 1.3, "bond_from_its_O_to_Cu_ang": 2.23}, "vdW-DF2": {"lattice_longer_by_percent": 5.4, "binding": "Its O is near enough to the surface's Cu for a long or partial bond.", "distance_from_its_O_to_Cu_ang": 2.42}}, "orbital_levels_from_the_vacuum_eV": {"about": "An empty level within 1.2 eV of the vacuum is left out.", "r²SCAN+rVV10": {"free_adsorbate": {"highest_filled": -6.48}}}, "runs_below": "They are those on the slab with its adsorbate, and any that ran out of memory. The references' had like inputs, and are left out with their warnings. The first steps were stopped after six on purpose, which the DFT code can call a failure.", "run_times": ["relaxations with a learned potential, and not DFT (79 atoms): 40 s on one shared H100.", "search for poses with the learned potential PET-MAD-S 1.6.0 and D3 (79 atoms): 1,228 s on 16 vCPUs (AMD EPYC).", "r²SCAN+rVV10 first steps from several poses in the DFT code, 3 runs (79 atoms): 465 to 986 s each on 8 vCPUs (AMD EPYC).", "r²SCAN+rVV10 relaxation, 4 runs (79 atoms): 71 to 914 s each on 8 vCPUs (AMD EPYC).", "r²SCAN+rVV10 single point, 3 runs (79 atoms): 252 to 508 s each on 16 vCPUs (AMD EPYC).", "rev-vdW-DF2 relaxation (79 atoms): 454 s on 8 vCPUs (AMD EPYC).", "rev-vdW-DF2 single point (79 atoms): 78 s on 16 vCPUs (AMD EPYC).", "vdW-DF2 relaxation (79 atoms): 414 s on 8 vCPUs (AMD EPYC).", "vdW-DF2 single point (79 atoms): 109 s on 16 vCPUs (AMD EPYC)."]}